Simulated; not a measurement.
{"formula": "BaSrSnO4", "space_group": "Cmcm", "property": "shifts of the vibrations at Γ with pressure", "method": {"name": "harmonic modes at Γ, from force constants by perturbation theory in r²SCAN, in cells with 2% less and more volume, with the shape and atoms relaxed", "program": "The DFT code, with our own scripts for the modes and their slopes", "known_error": "In our tests on 14 insulators without moments, half of 62 measured slopes, all under 10 cm⁻¹ per GPa, were met within 0.4, and nine in ten within 1.1."}, "notes": ["A Grüneisen parameter is −d ln ν/d ln V, and a slope is that times the frequency over the bulk modulus, both at zero pressure and 0 K.", "A line whose frequency is imaginary or zero is given no shift.", "In our tests, two codes' Grüneisen parameters differed by up to 0.15 for lines above 170 cm⁻¹, and mostly by up to 0.4 for those from 90 to 150, and none under 90 was compared. For a line near 90 cm⁻¹ that pressure softens fast, they were −5.9 and −4.4.", "Polar modes are taken at their transverse frequencies.", "A negative frequency is an imaginary one.", "Wavevectors q are in the reciprocal axes of the conventional cell. After ≡ comes the shortest equivalent one.", "The values leave out spin–orbit coupling.", "The remaining notes are on the crystal's structure and ground state.", "The gap in r²SCAN is typically 20 to 30% too narrow, by our tests."], "caution": "Some of these results are doubtful; see the notes after them.", "values": {"highest_mode_slope_cm-1_per_GPa": 10.4, "highest_mode_gruneisen_parameter": 1.63, "least_gruneisen_parameter_of_modes_from_50_cm-1": 0.23, "modes": [{"frequency_cm-1": -53, "symmetry": "B1u", "allowed_in": "infrared", "gruneisen_parameter": null, "slope_cm-1_per_GPa": null, "kinetic_energy_and_motion": "O 76%, Sr 21%"}, {"frequency_cm-1": -42, "symmetry": "B3u", "allowed_in": "infrared", "gruneisen_parameter": null, "slope_cm-1_per_GPa": null, "kinetic_energy_and_motion": "O 60%, Sr 35%"}, {"frequency_cm-1": 67, "symmetry": "B1g", "allowed_in": "Raman", "gruneisen_parameter": 6.7, "slope_cm-1_per_GPa": 3.8, "kinetic_energy_and_motion": "Sr 90%"}, {"frequency_cm-1": 68, "symmetry": "Au", "allowed_in": "neither Raman nor infrared", "gruneisen_parameter": 3.9, "slope_cm-1_per_GPa": 2.2, "kinetic_energy_and_motion": "O 100%"}, {"frequency_cm-1": 68, "symmetry": "B3g", "allowed_in": "Raman", "gruneisen_parameter": 7.4, "slope_cm-1_per_GPa": 4.3, "kinetic_energy_and_motion": "Sr 87%"}, {"frequency_cm-1": 98, "symmetry": "B1g", "allowed_in": "Raman", "gruneisen_parameter": 2.2, "slope_cm-1_per_GPa": 1.9, "kinetic_energy_and_motion": "Ba 97%"}, {"frequency_cm-1": 110, "symmetry": "B3g", "allowed_in": "Raman", "gruneisen_parameter": 2.2, "slope_cm-1_per_GPa": 2.1, "kinetic_energy_and_motion": "Ba 95%"}, {"frequency_cm-1": 112, "symmetry": "B1u", "allowed_in": "infrared", "gruneisen_parameter": 2.2, "slope_cm-1_per_GPa": 2.1, "kinetic_energy_and_motion": "Sr 53%, O 30%, Ba 17%"}, {"frequency_cm-1": 116, "symmetry": "Ag", "allowed_in": "Raman", "gruneisen_parameter": 1.9, "slope_cm-1_per_GPa": 1.9, "kinetic_energy_and_motion": "Ba 52%, Sr 42%"}, {"frequency_cm-1": 118, "symmetry": "B1u", "allowed_in": "infrared", "gruneisen_parameter": 2.4, "slope_cm-1_per_GPa": 2.5, "kinetic_energy_and_motion": "Ba 45%, Sn 27%, O 25%"}, {"frequency_cm-1": 125, "symmetry": "B3u", "allowed_in": "infrared", "gruneisen_parameter": 2.6, "slope_cm-1_per_GPa": 2.7, "kinetic_energy_and_motion": "Ba 41%, Sn 29%, O 26%"}, {"frequency_cm-1": 140, "symmetry": "B2u", "allowed_in": "infrared", "gruneisen_parameter": 2.5, "slope_cm-1_per_GPa": 3.0, "kinetic_energy_and_motion": "Sr 74%, Ba 22%"}, {"frequency_cm-1": 149, "symmetry": "B3u", "allowed_in": "infrared", "gruneisen_parameter": 1.2, "slope_cm-1_per_GPa": 1.6, "kinetic_energy_and_motion": "O 44%, Sr 37%, Ba 19%"}, {"frequency_cm-1": 165, "symmetry": "B2u", "allowed_in": "infrared", "gruneisen_parameter": 2.5, "slope_cm-1_per_GPa": 3.5, "kinetic_energy_and_motion": "Ba 44%, Sn 33%, O 19%"}, {"frequency_cm-1": 175, "symmetry": "Ag", "allowed_in": "Raman", "gruneisen_parameter": 1.98, "slope_cm-1_per_GPa": 3.0, "kinetic_energy_and_motion": "Sr 56%, Ba 44%"}, {"frequency_cm-1": 196, "symmetry": "B1g", "allowed_in": "Raman", "gruneisen_parameter": 1.19, "slope_cm-1_per_GPa": 2.0, "kinetic_energy_and_motion": "O 65%, Sn 30%"}, {"frequency_cm-1": 208, "symmetry": "Ag", "allowed_in": "Raman", "gruneisen_parameter": 0.7, "slope_cm-1_per_GPa": 1.2, "kinetic_energy_and_motion": "Sn 86%"}, {"frequency_cm-1": 218, "symmetry": "B1u", "allowed_in": "infrared", "gruneisen_parameter": 1.07, "slope_cm-1_per_GPa": 2.0, "kinetic_energy_and_motion": "O 82%, Sn 16%"}, {"frequency_cm-1": 223, "symmetry": "B3g", "allowed_in": "Raman", "gruneisen_parameter": 1.2, "slope_cm-1_per_GPa": 2.3, "kinetic_energy_and_motion": "O 57%, Sn 38%"}, {"frequency_cm-1": 229, "symmetry": "B3u", "allowed_in": "infrared", "gruneisen_parameter": 1.22, "slope_cm-1_per_GPa": 2.4, "kinetic_energy_and_motion": "O 82%, Sn 17%"}, {"frequency_cm-1": 244, "symmetry": "B3g", "allowed_in": "Raman", "gruneisen_parameter": 1.11, "slope_cm-1_per_GPa": 2.3, "kinetic_energy_and_motion": "O 84%"}, {"frequency_cm-1": 245, "symmetry": "B1g", "allowed_in": "Raman", "gruneisen_parameter": 1.05, "slope_cm-1_per_GPa": 2.2, "kinetic_energy_and_motion": "O 92%"}, {"frequency_cm-1": 260, "symmetry": "B1u", "allowed_in": "infrared", "gruneisen_parameter": 0.93, "slope_cm-1_per_GPa": 2.0, "kinetic_energy_and_motion": "O 78%, Sn 21%"}, {"frequency_cm-1": 263, "symmetry": "B3u", "allowed_in": "infrared", "gruneisen_parameter": 0.99, "slope_cm-1_per_GPa": 2.2, "kinetic_energy_and_motion": "O 79%, Sn 19%"}, {"frequency_cm-1": 267, "symmetry": "Au", "allowed_in": "neither Raman nor infrared", "gruneisen_parameter": 0.7, "slope_cm-1_per_GPa": 1.6, "kinetic_energy_and_motion": "O 100%"}, {"frequency_cm-1": 321, "symmetry": "B1g", "allowed_in": "Raman", "gruneisen_parameter": 0.73, "slope_cm-1_per_GPa": 2.0, "kinetic_energy_and_motion": "Sn 61%, O 34%"}, {"frequency_cm-1": 331, "symmetry": "B2u", "allowed_in": "infrared", "gruneisen_parameter": 0.23, "slope_cm-1_per_GPa": 0.7, "kinetic_energy_and_motion": "O 70%, Sn 30%"}, {"frequency_cm-1": 333, "symmetry": "B3g", "allowed_in": "Raman", "gruneisen_parameter": 0.59, "slope_cm-1_per_GPa": 1.7, "kinetic_energy_and_motion": "Sn 46%, O 46%"}, {"frequency_cm-1": 342, "symmetry": "B1u", "allowed_in": "infrared", "gruneisen_parameter": 0.67, "slope_cm-1_per_GPa": 1.9, "kinetic_energy_and_motion": "O 99%"}, {"frequency_cm-1": 348, "symmetry": "B3u", "allowed_in": "infrared", "gruneisen_parameter": 0.55, "slope_cm-1_per_GPa": 1.6, "kinetic_energy_and_motion": "O 98%"}, {"frequency_cm-1": 382, "symmetry": "B2u", "allowed_in": "infrared", "gruneisen_parameter": 0.9, "slope_cm-1_per_GPa": 2.9, "kinetic_energy_and_motion": "O 98%"}, {"frequency_cm-1": 456, "symmetry": "B2u", "allowed_in": "infrared", "gruneisen_parameter": 1.61, "slope_cm-1_per_GPa": 6.3, "kinetic_energy_and_motion": "O 99%; stretches Sn–O"}, {"frequency_cm-1": 506, "symmetry": "Ag", "allowed_in": "Raman", "gruneisen_parameter": 1.21, "slope_cm-1_per_GPa": 5.2, "kinetic_energy_and_motion": "O 94%; stretches Sn–O"}, {"frequency_cm-1": 539, "symmetry": "B2u", "allowed_in": "infrared", "gruneisen_parameter": 1.33, "slope_cm-1_per_GPa": 6.1, "kinetic_energy_and_motion": "O 95%; stretches Sn–O"}, {"frequency_cm-1": 547, "symmetry": "Au", "allowed_in": "neither Raman nor infrared", "gruneisen_parameter": 2.52, "slope_cm-1_per_GPa": 11.8, "kinetic_energy_and_motion": "O 100%; stretches Sn–O"}, {"frequency_cm-1": 566, "symmetry": "Ag", "allowed_in": "Raman", "gruneisen_parameter": 1.1, "slope_cm-1_per_GPa": 5.3, "kinetic_energy_and_motion": "O 97%; stretches Sn–O"}, {"frequency_cm-1": 654, "symmetry": "B1u", "allowed_in": "infrared", "gruneisen_parameter": 2.18, "slope_cm-1_per_GPa": 12.1, "kinetic_energy_and_motion": "O 95%; stretches Sn–O"}, {"frequency_cm-1": 654, "symmetry": "B3u", "allowed_in": "infrared", "gruneisen_parameter": 2.18, "slope_cm-1_per_GPa": 12.1, "kinetic_energy_and_motion": "O 95%; stretches Sn–O"}, {"frequency_cm-1": 752, "symmetry": "B2u", "allowed_in": "infrared", "gruneisen_parameter": 1.63, "slope_cm-1_per_GPa": 10.4, "kinetic_energy_and_motion": "O 100%; stretches Sn–O"}], "bulk_modulus_GPa": 117, "percent_change_of_axes_for_1_percent_of_volume": {"a": 0.35, "b": 0.29, "c": 0.35}}, "structure": {"cell": {"a": 5.811, "b": 12.981, "c": 5.814}, "sites": [["Ba", "4c", 0, 0.1009, 0.25], ["Sr", "4c", 0, 0.3935, 0.25], ["Sn", "4c", 0, 0.7478, 0.25], ["O", "4c", 0, 0.5872, 0.25], ["O", "4c", 0, 0.9057, 0.25], ["O", "8d", 0.25, 0.25, 0]], "relaxed_in": "r²SCAN", "starting_structure": "a calculated one from the Alexandria database"}, "ground_state": {"method": "r²SCAN", "program": "dft", "energy_above_hull_meV_per_atom": 18, "magnetic_order": "none"}, "notes_on_the_results": {"notes": ["The lowest frequency is too near zero to tell whether the crystal would distort, since for such a vibration a real one under 60 cm⁻¹ can't be told from an imaginary one.", "Its harmonic spectrum, by frozen waves, has a mode of 72i cm⁻¹ at the zone-boundary point q = (1, 0, 0) ≡ (0, 1, 0), so the crystal may distort at 0 K, and all of this is for the undistorted structure."]}, "run_times": {"this_property": ["r²SCAN relaxation in a fixed cell, 6 runs (14 atoms, 200 k-points): from 10 s (3 steps) to 15 s (5 steps) on 16 vCPUs (AMD EPYC), summing to 75 s.", "r²SCAN DFPT Γ-point phonons with their ground state, 3 runs (14 atoms, 48 k-points): 22 to 26 s each on 16 vCPUs (Intel Xeon), summing to 74 s.", "Together these used 40 vCPU-minutes."]}}